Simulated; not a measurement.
{"title": "The residual resistivity of Mo (bcc) with Cl on sites of Mo, 6.0 for each 100 of all its sites", "composition, at.%": {"Mo": 94.0, "Cl": 6.0}, "the perfect crystal": "Mo (bcc), Im-3m (229)", "series": ["The residual resistivity of Mo (bcc) with Cl on sites of Mo", "The residual resistivity of Mo (bcc) with defects, about 6 for each 100 of all the crystal's sites", "The residual resistivity of metals with Cl on sites of the host, about 6 for each 100 of all the crystal's sites"], "method": "The Kubo–Greenwood formula, summed by our own script on the levels and velocities of plane-wave PAW DFT in VASP 6.6.1, in r²SCAN, PBEsol and LDA, all on structures that PBEsol relaxed at 400 eV on 2×2×2 k-points. Each method has one self-consistent run on each cell, on 8 other inequivalent k-points, at 400 eV, with a Gaussian smearing of 0.1 eV and the PBE PAW datasets Cl and Mo. The runs have no spin, and no moments were tried. A periodic cell conducts perfectly by itself, so each one's conductivity, as a mean over directions, was summed with an added scattering rate η of 0.1 to 0.5 eV (a Lorentzian's half width), and fitted to 1/(ρ + aη) + cη. The result is the cells' mean ρ, and the extrapolation is our own. The atoms are at rest, so it leaves out phonons, as well as grain boundaries, surfaces, spin–orbit coupling and localisation beyond the cell.", "structures found by": "Three supercells of different shapes each had 200 Mo sites. In each, 12 random Mo atoms were replaced by Cl. Each cell was shaken and relaxed on the learned potential PET-MAD, and PBEsol then relaxed its atoms and its cell. The disorder is frozen in, and wasn't annealed. We didn't calculate whether the crystal would hold so much, or would hold it in this form, so a real film may instead have other defects, clusters or a second phase.", "our tests": "We compared about 680 of our results with about 3 defects for each 100 sites, in PBEsol, with the dilute limit by another method and program, which they needn't match exactly. In hosts with ample carriers, about 530 defects with no spin gave a median of 0.99 times that limit, with four fifths between 0.78 and 1.22 times, and all between 0.3 and 2.5. Another 70 weak scatterers, whose limit is under 5 µΩ·cm, gave 0.8 to 2.3 times, and 34 that were run with spin 0.2 to 1.9. In semimetals and other hosts with few carriers, 46 gave 0.1 to 3.3 times. That leaves out the cases that we call unresolved and ten whose guests lay in another place, and no larger amount was compared. The functionals share these errors, so their spread is no bound on them.", "lab check": "This method narrowly passed its lab check on crystals. r²SCAN (or PBEsol, for three with moments) was off by a factor of 1.32 on average, where our limit for passing is 1.35, against the measured residual resistivities of 21 crystals with 2 to 26% of vacancies or solutes. It gave 0.6 to 1.3 times the measured value, but 3.5 times for one nitride whose perfect crystal is unstable. It put in the right order all ten pairs that differ only in amount, and whose measured values differ by over 20%. None had interstitials or exchanged atoms, and none was of NiAl, TiN, Ru, Mo, Rh or Ir.", "results": {"r²SCAN": {"the residual resistivity, in µΩ·cm": 52.8, "the same from each cell alone, µΩ·cm": [54.2, 49.8, 54.5], "the same from η of 0.2 to 0.6 eV, µΩ·cm": 54.1, "the same for the perfect crystal, which should give zero, µΩ·cm": 0.1, "states at the Fermi level, per eV and atom": 0.58, "the perfect crystal's states there": 0.52}, "PBEsol": {"the residual resistivity, in µΩ·cm": 50.7, "the same from each cell alone, µΩ·cm": [53.0, 47.6, 51.5], "the same from η of 0.2 to 0.6 eV, µΩ·cm": 51.9, "the same for the perfect crystal, which should give zero, µΩ·cm": 0.1, "states at the Fermi level, per eV and atom": 0.62, "the perfect crystal's states there": 0.57}, "LDA": {"the residual resistivity, in µΩ·cm": 49.9, "the same from each cell alone, µΩ·cm": [52.2, 46.9, 50.8], "the same from η of 0.2 to 0.6 eV, µΩ·cm": 51.1, "the same for the perfect crystal, which should give zero, µΩ·cm": 0.1, "states at the Fermi level, per eV and atom": 0.63, "the perfect crystal's states there": 0.57}}, "the methods' range, as % of their mean": 6, "the resistivity over the number of defects for each 100 of all the sites, µΩ·cm": {"r²SCAN": 8.8, "PBEsol": 8.5, "LDA": 8.3}, "each element's rough share of the states at the Fermi level within the atoms' spheres, in r²SCAN, %": {"Mo": 98, "Cl": 2}, "the relaxed cells, in PBEsol": {"density, g/cm³": 10.1, "the perfect crystal's density, g/cm³": 10.5, "swelling over the perfect crystal with as many sites, % by volume (unsure by 0.5 points or more)": 0.0, "the largest principal strain of any cell against the perfect crystal, at equal volumes, % (unsure by up to 2 points)": 0.2, "rms move of the atoms from their sites, Å": 0.14, "shortest and typical distance from an atom of the first element to the nearest of the second, Å": {"Cl–Cl": [2.68, 3.21], "Cl–Mo": [2.3, 2.41], "Mo–Mo": [2.54, 2.66]}}, "the first cell": {"vectors, Å": [[-3.129, -6.242, -12.479], [3.116, -12.476, 6.239], [-14.046, -1.568, 4.674]], "atoms, Å": [["Cl", -4.89, -16.89, -4.84], ["Cl", -7.8, -17.12, 1.92], ["Cl", -1.84, -14.23, -1.9], ["Cl", -0.07, -13.15, -0.06], ["Cl", -9.31, -9.7, -0.03], ["Cl", -9.41, -6.75, 0.02], ["Cl", -9.66, -12.46, 6.22], ["Cl", -1.53, -4.68, -1.05], ["Cl", 0.14, -9.08, 3.1], ["Cl", -4.33, -7.77, 4.72], ["Cl", -1.75, -4.82, 1.88], ["Cl", -11.14, -4.72, 4.45], ["Mo", -9.39, -18.71, -3.13], ["Mo", -7.88, -17.19, -4.67], ["Mo", -6.26, -15.56, -6.28], ["Mo", -6.27, -18.73, -3.11], ["Mo", -3.17, -15.67, -6.14], ["Mo", -1.59, -14.07, -7.84], ["Mo", -1.53, -17.2, -4.67], ["Mo", -14.07, -14.05, -4.69], ["Mo", -12.49, -12.51, -6.22], ["Mo", -14.06, -17.16, -1.59], ["Mo", -12.49, -15.6, -3.12], ["Mo", -10.94, -14.01, -4.68], ["Mo", -9.35, -12.47, -6.24], ["Mo", -7.84, -10.86, -7.81], ["Mo", -6.23, -9.41, -9.39], ["Mo", -4.7, -7.76, -10.95], ["Mo", -12.52, -18.71, -0.01], ["Mo", -10.93, -17.15, -1.55], ["Mo", -9.38, -15.61, -3.12], ["Mo", -7.86, -14.04, -4.63], ["Mo", -6.27, -12.51, -6.28], ["Mo", -4.67, -10.9, -7.7], ["Mo", -3.11, -9.35, -9.36], ["Mo", -7.81, -17.16, -1.57], ["Mo", -6.23, -15.62, -3.17], ["Mo", -4.69, -13.92, -4.68], ["Mo", -3.12, -12.47, -6.26], ["Mo", -1.56, -10.93, -7.81], ["Mo", -4.69, -17.18, -1.55], ["Mo", -3.16, -15.63, -3.16], ["Mo", -1.55, -14.03, -4.81], ["Mo", -0.06, -15.58, -3.11], ["Mo", -15.61, -9.36, -6.25], ["Mo", -14.01, -7.76, -7.77], ["Mo", -14.01, -10.92, -4.67], ["Mo", -12.48, -9.37, -6.24], ["Mo", -10.93, -7.78, -7.82], ["Mo", -14.03, -14.03, -1.59], ["Mo", -12.49, -12.48, -3.11], ["Mo", -10.92, -10.93, -4.69], ["Mo", -9.36, -9.36, -6.25], ["Mo", -7.82, -7.78, -7.79], ["Mo", -6.24, -6.27, -9.34], ["Mo", -12.51, -15.61, 0.0], ["Mo", -10.92, -14.05, -1.56], ["Mo", -9.37, -12.47, -3.11], ["Mo", -7.8, -10.92, -4.67], ["Mo", -6.26, -9.36, -6.25], ["Mo", -4.7, -7.8, -7.82], ["Mo", -3.09, -6.26, -9.38], ["Mo", -10.99, -17.15, 1.53], ["Mo", -9.38, -15.58, -0.01], ["Mo", -7.81, -14.04, -1.56], ["Mo", -6.26, -12.47, -3.14], ["Mo", -4.69, -10.9, -4.67], ["Mo", -3.11, -9.35, -6.21], ["Mo", -15.61, -9.38, -3.13], ["Mo", -6.25, -15.58, 0.0], ["Mo", -4.79, -14.04, -1.54], ["Mo", -3.1, -12.51, -3.1], ["Mo", -1.57, -10.92, -4.7], ["Mo", -3.1, -15.57, -0.05], ["Mo", 0.0, -12.44, -3.17], ["Mo", -0.01, -15.7, -0.01], ["Mo", -14.04, -7.8, -4.68], ["Mo", -12.5, -6.24, -6.24], ["Mo", -14.05, -10.91, -1.57], ["Mo", -12.49, -9.35, -3.09], ["Mo", -10.95, -7.86, -4.75], ["Mo", -9.36, -6.25, -6.24], ["Mo", -12.51, -12.49, 0.0], ["Mo", -10.91, -10.91, -1.55], ["Mo", -9.37, -9.33, -3.18], ["Mo", -7.81, -7.79, -4.7], ["Mo", -6.22, -6.26, -6.22], ["Mo", -4.67, -4.75, -7.79], ["Mo", -12.39, -15.58, 3.11], ["Mo", -10.92, -14.05, 1.57], ["Mo", -9.4, -12.55, 0.0], ["Mo", -7.83, -10.9, -1.55], ["Mo", -6.25, -9.35, -3.13], ["Mo", -4.68, -7.78, -4.67], ["Mo", -3.11, -6.26, -6.24], ["Mo", -9.32, -15.64, 3.13], ["Mo", -7.8, -13.98, 1.53], ["Mo", -6.26, -12.45, -0.01], ["Mo", -4.7, -10.92, -1.57], ["Mo", -3.12, -9.39, -3.1], ["Mo", -1.57, -7.79, -4.68], ["Mo", -6.27, -15.59, 3.1], ["Mo", -4.69, -14.04, 1.57], ["Mo", -3.18, -12.43, 0.02], ["Mo", -1.58, -10.9, -1.57], ["Mo", -14.04, -10.93, 1.56], ["Mo", -1.56, -14.04, 1.63], ["Mo", 1.56, -13.97, 1.55], ["Mo", -15.6, -6.25, -3.12], ["Mo", -14.06, -7.79, -1.57], ["Mo", -12.45, -6.24, -3.12], ["Mo", -12.56, -9.34, 0.03], ["Mo", -10.96, -7.78, -1.62], ["Mo", -9.38, -6.18, -3.19], ["Mo", -7.74, -4.66, -4.74], ["Mo", -12.46, -12.49, 3.11], ["Mo", -10.93, -10.92, 1.56], ["Mo", -7.78, -7.78, -1.59], ["Mo", -6.27, -6.25, -3.12], ["Mo", -4.67, -4.67, -4.68], ["Mo", -10.85, -13.97, 4.71], ["Mo", -9.33, -12.47, 3.07], ["Mo", -7.81, -10.87, 1.55], ["Mo", -6.19, -9.32, -0.01], ["Mo", -4.66, -7.78, -1.55], ["Mo", -3.15, -6.24, -3.11], ["Mo", -1.58, -4.65, -4.68], ["Mo", -9.36, -15.65, 6.26], ["Mo", -7.8, -14.05, 4.66], ["Mo", -6.25, -12.5, 3.12], ["Mo", -4.69, -10.93, 1.55], ["Mo", -3.12, -9.36, 0.02], ["Mo", -1.56, -7.84, -1.57], ["Mo", -4.66, -14.01, 4.69], ["Mo", -3.13, -12.47, 3.11], ["Mo", -1.59, -10.93, 1.55], ["Mo", -0.01, -9.42, -0.06], ["Mo", -1.56, -14.04, 4.7], ["Mo", -0.01, -12.43, 3.14], ["Mo", 1.45, -10.87, 1.57], ["Mo", -14.04, -4.66, -1.57], ["Mo", -14.08, -7.82, 1.56], ["Mo", -12.58, -6.23, 0.01], ["Mo", -10.91, -4.72, -1.45], ["Mo", -12.5, -9.35, 3.14], ["Mo", -10.94, -7.8, 1.6], ["Mo", -7.8, -4.67, -1.58], ["Mo", -6.27, -3.12, -3.12], ["Mo", -10.93, -10.94, 4.7], ["Mo", -9.38, -9.35, 3.17], ["Mo", -7.78, -7.77, 1.61], ["Mo", -6.23, -6.2, -0.03], ["Mo", -4.71, -4.67, -1.6], ["Mo", -3.13, -3.09, -3.11], ["Mo", -10.92, -14.01, 7.75], ["Mo", -7.81, -10.91, 4.67], ["Mo", -6.27, -9.37, 3.12], ["Mo", -4.69, -7.8, 1.53], ["Mo", -3.12, -6.27, 0.03], ["Mo", -7.81, -14.05, 7.82], ["Mo", -6.25, -12.5, 6.24], ["Mo", -4.72, -10.96, 4.67], ["Mo", -3.19, -9.36, 3.14], ["Mo", -1.51, -7.9, 1.57], ["Mo", 0.03, -6.29, -0.02], ["Mo", -3.1, -12.42, 6.23], ["Mo", -1.56, -10.94, 4.62], ["Mo", 0.01, -12.47, 6.22], ["Mo", 1.58, -10.88, 4.69], ["Mo", -14.06, -4.67, 1.56], ["Mo", -12.41, -6.26, 3.07], ["Mo", -10.87, -4.7, 1.46], ["Mo", -9.35, -3.11, -0.02], ["Mo", -12.5, -9.37, 6.26], ["Mo", -10.9, -7.86, 4.7], ["Mo", -9.4, -6.18, 3.18], ["Mo", -7.79, -4.69, 1.58], ["Mo", -6.25, -3.09, -0.01], ["Mo", -10.81, -10.96, 7.78], ["Mo", -9.34, -9.32, 6.24], ["Mo", -7.79, -7.78, 4.68], ["Mo", -6.26, -6.24, 3.09], ["Mo", -4.75, -4.67, 1.53], ["Mo", -3.13, -3.1, -0.03], ["Mo", -1.55, -1.48, -1.6], ["Mo", -9.33, -12.51, 9.4], ["Mo", -7.8, -10.88, 7.8], ["Mo", -6.25, -9.37, 6.25], ["Mo", -3.13, -6.27, 3.15], ["Mo", -0.07, -3.06, -0.01], ["Mo", -1.39, -7.84, 4.64], ["Mo", -0.02, -6.07, 3.05], ["Mo", -12.49, -3.18, 3.12], ["Mo", -12.42, -6.2, 6.17], ["Mo", -9.37, -3.1, 3.08], ["Mo", -7.8, -1.57, 1.56], ["Mo", -7.78, -4.67, 4.7], ["Mo", -6.26, -3.12, 3.1], ["Mo", -4.68, -1.57, 1.56], ["Mo", -14.03, -20.26, -1.58]]}, "run_times": ["relaxations with the learned potential PET-MAD, and not DFT, 4 runs (200 atoms): 41 to 58 s each on 4 vCPUs (AMD EPYC, Intel Xeon).", "PBEsol relaxation, in VASP, 8 runs (200 atoms): 509 to 7,715 s each on 32 vCPUs (AMD EPYC, Intel Xeon).", "r²SCAN single point with optical matrix elements, in VASP, 6 runs (200 atoms): 2,181 to 4,223 s each on 32 vCPUs (AMD EPYC, Intel Xeon).", "PBEsol single point with optical matrix elements, in VASP, 6 runs (200 atoms): 1,168 to 3,443 s each on 32 vCPUs (AMD EPYC).", "LDA single point with optical matrix elements, in VASP, 6 runs (200 atoms): 1,130 to 4,533 s each on 32 vCPUs (AMD EPYC, Intel Xeon)."]}